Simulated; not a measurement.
{"formula": "Ge2ON2", "space_group": "Imm2", "property": "large polarons", "method": {"name": "r²SCAN, by Fröhlich's model and Feynman's solution of it, from the band masses, the Born charges and the vibrations at Γ", "program": "dft", "known_error": "In our tests on six simple semiconductors and halides, the electrons' coupling lay within 20% of the value that follows from measurements in five (listed by Devreese, arXiv:cond-mat/0004497) and was half of it in CuCl (whose measured phonon we took from memory), and holes, edges of d or f bands and compounds of Pb, Bi or Po weren't tested."}, "notes": ["Masses are in electron masses, at the polar phonons' energy from each band edge, and α is the Fröhlich coupling. The model leaves out short-range forces, which can trap a carrier whatever its α.", "Here k is in the reciprocal vectors of the cell that is given.", "The remaining notes are on the crystal's structure and ground state.", "The gap in r²SCAN is typically 20 to 30% too narrow, by our tests."], "caution": "The crystal's structure or ground state is in some doubt; see the notes after the results.", "structure": {"cell": {"a": 3.067, "b": 9.223, "c": 4.873}, "sites": [["Ge", "4d", 0, 0.1756, 0], ["O", "2a", 0, 0, 0.1405], ["N", "4d", 0, 0.2948, 0.3039]], "relaxed_in": "r²SCAN", "starting_structure": "a calculated one from the Alexandria database"}, "values": {"electron_frohlich_coupling": 0.959, "electron_polaron_binding_meV": 76, "electron_polaron_mass_m_e": 0.41, "hole_frohlich_coupling": 2.11, "hole_polaron_binding_meV": 168, "hole_polaron_mass_m_e": 2.6, "mean_longitudinal_polar_phonon_meV": 78}, "ground_state": {"method": "r²SCAN", "program": "dft", "energy_above_hull_meV_per_atom": 31, "magnetic_order": "none"}, "notes_on_the_results": {"notes": ["ε∞ is 3.87 and ε₀ is 7.30, and 1/ε∞ − 1/ε₀, as a mean over directions, is 0.121. The longitudinal polar modes that screen most lie between 28 and 117 meV. One mean stands for them only roughly.", "Electrons, at Γ: the conductivity mass is 0.34, and α uses ⟨√m⟩² = 0.34. Summed over the polar modes, α is 0.96, and with a mean phonon of 78 meV the length √(ħ/2mω) is 12.0 Å. The polaron is bound by 75.8 meV, and its mass is 0.41.", "Holes, at the zone-boundary point k = (0, 1, 0): the conductivity mass is 1.7, and α uses ⟨√m⟩² = 1.6. Summed over the polar modes, α is 2.11, and with a mean phonon of 78 meV the length √(ħ/2mω) is 5.6 Å. That is only a few atomic spacings, so the model's values are rough, and the carrier may well trap itself and hop. The polaron is bound by 168 meV, and its mass is 2.6. By direction and band, the masses run from about 0.80 to 2.5 or more, so one mass stands for them only roughly.", "Each band within 0.12 eV of an edge is calculated out to 0.4 Å⁻¹ from it, and interpolated smoothly between the calculated directions. The conductivity mass is from the carriers' mean squared speed in those bands, by Boltzmann's weights. Their kT is set to two fifths of the phonons' energy, so that a parabolic band's current would be carried at that energy.", "For the coupling and the range of masses, a band is taken as a parabola in each direction, which understates α and the polaron's mass where it flattens further out. Where it doesn't reach the phonons' energy, the parabola is fitted where it comes nearest to that, and is rough. In the coupling, a split-off band counts by its Boltzmann factor at 300 K, or is left out if it's over 0.04 eV away and flat in some direction. A polaron's mass is the conductivity mass times the factor that Feynman's whole solution gives for the ellipsoid that best fits its band.", "The remaining notes are on the crystal's structure and ground state.", "Another structure of this formula, a measured one (COD 1001224) in space group Cmc2_1, lies 26 meV per atom below the crystal."]}, "run_times": {"this_property": ["r²SCAN DFPT Γ-point phonons, permittivity and Born charges with their ground state (5 atoms, 128 k-points, further k-points of its own for the field's response): 35 s on 4 vCPUs (Intel Xeon).", "r²SCAN single point with band energies, 2 runs (5 atoms, 128 k-points, bands at 56 k-points): 10 s each on 4 vCPUs (Intel Xeon).", "Together these used 3.7 vCPU-minutes."]}}